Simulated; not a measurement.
{"film": "amorphous In–Ga–Zn oxide (In:Ga:Zn = 3:1:2)", "defect": "one added H", "method": "Plane-wave PAW DFT in VASP 6.6.1, with the potentials In_d, Ga_d_GW, Zn, O and H, at 450 eV, in a periodic amorphous cell of about 72 metal atoms, made self-consistent at the one k-point (¼, ¼, ¼). Each run begins with a rough one in PBEsol, which in a charged cell gives a BRMIX warning, as it starts from neutral atoms. Every run is a single point at a structure that r²SCAN relaxed in our DFT code, in a cell that a learned potential had quenched. A defect's structure is a minimum from a search about one site. It needn't be the lowest there, nor its charge the stable one. The cell has one defect for about 100 O, and a uniform background cancels any charge. Its O are matched to the perfect film's by the least movement, which also names any vacant site, and a distance from the defect is from the nearest of that site and its H. r²SCAN and LAK are meta-GGAs, and HSE06 is a screened hybrid. A quadrupole coupling, as NMR sees it, is C_Q = eQV_zz/h, where V_zz is the largest principal value in size of the electric field gradient at the nucleus, with the atoms at rest and no spin. η is that tensor's asymmetry, from 0 to 1, and near 1 the sign of C_Q means little. Q is 2.85783 for ²H, −25.58 for ¹⁷O, 772 for ¹¹⁵In, 107 for ⁷¹Ga and 122 for ⁶⁷Zn, in mb (Pyykkö, Mol. Phys. 116, 1328, 2018), the last good to 8%. The cores are frozen, so their polarisation is left out. The atoms described are any H, any hydroxyl's O, the nearest metal to any H on metal and, where electrons are trapped, the nearby metal or pair of metals whose spheres gain most s electrons in r²SCAN. Beside an H, those must also match the metals that hold the electrons in our DFT code. If that leaves no O or no metal, the most changed one is added, which is that within 4 Å whose 1s level the defect moves most, up or down. In, Ga and Zn count as bonded to O within 2.65, 2.35 and 2.5 Å, and to H within 2.45, 2.2 and 2.25, and H to O within 1.3.", "film's_making": "The film is modelled by 7 cubic, periodic and stoichiometric cells of 168 atoms, with no surface and no hydrogen of their own. A learned potential cooled each from a melt, at 10 K/ps from 1,900 to 700 K, at no pressure. 1 more of this film's cells was dropped for beginning to crystallise. r²SCAN relaxed the cells to zero pressure, though a cube keeps a shear stress of about 1 GPa, and aged them: it put a vacancy (neutral, and +2) or a proton at each O, or a hydride beside each metal atom, relaxed, undid that and relaxed again, and kept any form that was over 0.04 eV lower with no O–O or metal–metal bond. A wider search can still find lower ones. A sputtered or ALD film isn't made so, and its structure may differ.", "known_errors": "Against PySCF's r²SCAN with all electrons in 11 small molecules, the gradients at In, Ga and Zn were on average 10 to 12% too small with the usual potentials, and 2 to 4% with semicore ones, which free the next s and p shells. With either they were about 4% too small at O, and 3% too large at H. In four cells of amorphous InGaZnO₄, semicore potentials raised In's by 10%, Ga's by 9% and Zn's by 4%. No value here is corrected for that. In five defects' cells with the usual potentials, a cutoff of 600 eV or four k-points moved an element's in r²SCAN by under 1% on average. No larger cell was tried, and no second code has repeated a film.", "lab_check": "Against seven measured couplings of Zn, Ga and O in crystalline oxides and hydroxides, r²SCAN's median miss was 20%, which misses our bar of 15%, LAK's 20% and HSE06's 18%. r²SCAN's were 20 to 26% too small at three Ga, 43% at the one Zn, and up to 17% too large at three O. With semicore potentials, which we tried afterwards, its median miss was 18%. We found none at In or H, or in a film.", "series": "Quadrupole couplings: added H atoms in amorphous In–Ga–Zn oxide (In:Ga:Zn = 3:1:2)", "cell": {"name": "cell 6, site 94", "atoms_with_no_defect": "In36 Ga12 Zn24 O96", "side_Å": 12.86, "film's_density_g/cm³": 6.19}, "charge": "−1", "hydrogen_is": "H on metal", "atoms_within_4_Å_of_the_defect_or_described_below,_by_their_numbers_in_this_cell,_xyz_in_Å": "H 168: 0.00 0.00 0.00; Zn 69: -0.36 -1.18 1.24; In 24: 1.09 1.37 0.08; O 165: -2.10 -0.70 0.32; O 122: 0.06 -1.89 -1.45; O 155: -0.41 2.16 1.60; O 113: 2.71 0.16 0.46; In 32: -2.30 1.36 0.94; In 19: -1.97 -1.02 -1.77; O 98: 1.16 -2.56 1.14; O 94: 0.21 -0.33 3.01; O 116: 1.06 2.14 -1.92; O 93: -0.89 0.06 -3.09; O 123: -1.90 2.43 -1.02; Ga 36: 1.04 -3.19 -0.63; Zn 52: 2.84 -1.44 1.51; In 7: 0.86 -1.28 -3.25; O 147: -1.47 -2.51 2.34; In 20: -0.74 2.12 -3.05; O 111: 2.27 3.13 0.41; O 76: -2.42 0.63 3.06", "about_this_form": ["This form came from a search for H on metal, which usually isn't the lowest at this charge: in r²SCAN a hydroxyl beside a metal–metal bond is often lower."], "nuclei": [{"nucleus": "²H of atom 168", "is": "an H on metal", "neighbours_(and_how_many_O_each_metal_has)": "Zn at 1.74 Å (4 O), In at 1.75 Å (4 O); nearest O at 2.24 and 2.38 Å", "C_Q_MHz": {"r²SCAN": 0.07, "LAK": 0.072, "HSE06": 0.071}, "η": {"r²SCAN": 0.31, "LAK": 0.3, "HSE06": 0.32}}, {"nucleus": "¹⁷O of atom 147", "is": "the most changed O within 4 Å", "neighbours_(and_how_many_O_each_metal_has)": "Ga at 1.90 Å (4 O), Zn at 2.06 Å (4 O), In at 2.10 Å (6 O), In at 2.45 Å (6 O)", "from_the_defect_Å": 3.74, "in_the_perfect_film": "Ga at 1.91 Å (4 O), Zn at 2.05 Å (4 O), Zn at 2.14 Å (6 O), In at 2.14 Å (6 O)", "moved_from_there_Å": 0.62, "in_the_perfect_film_in_r²SCAN": {"C_Q_MHz": 3.14, "η": 0.29}, "C_Q_MHz": {"r²SCAN": 3.28, "LAK": 3.18, "HSE06": 3.34}, "η": {"r²SCAN": 0.42, "LAK": 0.38, "HSE06": 0.42}}, {"nucleus": "⁶⁷Zn of atom 69", "is": "the nearest metal to an H on metal", "neighbours": "O at 2.02, 2.05, 2.06 and 2.06 Å; H at 1.74 Å; nearest metal In at 2.99 Å", "from_the_defect_Å": 1.74, "in_the_perfect_film": "O at 1.92, 1.98, 1.99 and 2.05 Å; nearest metal In at 2.94 Å", "moved_from_there_Å": 0.13, "in_the_perfect_film_in_r²SCAN": {"C_Q_MHz": -17.7, "η": 0.56}, "C_Q_MHz": {"r²SCAN": 12.9, "LAK": 13.6, "HSE06": 13.5}, "η": {"r²SCAN": 0.82, "LAK": 0.78, "HSE06": 0.79}}], "other_atoms_within_4_Å": {"columns": "the atom (and its neighbours), its distance from the defect in Å, C_Q in MHz in the perfect film in r²SCAN, the same here in r²SCAN, LAK and HSE06, and η here in r²SCAN", "rows": ["In 24 (4 O and 1 H, was 5 O) 1.75 123 -290 -291 -308 0.81", "O 165 (In2Zn2, was In3Zn) 2.24 -1.97 -1.94 -1.87 -2.05 0.93", "O 122 (In2Ga) 2.38 5.18 5.38 5.05 5.62 0.55", "O 155 (In4) 2.72 2.85 3.73 3.53 3.90 0.56", "O 113 (In2Zn) 2.75 5.27 4.39 4.07 4.60 0.36", "In 32 (6 O) 2.83 -129 -210 -209 -221 0.45", "In 19 (5 O) 2.84 -329 -338 -335 -358 0.03", "O 98 (InGaZn2) 3.04 -2.19 -2.08 -1.99 -2.22 0.85", "O 94 (In2GaZn) 3.04 -1.05 1.55 1.45 1.54 0.72", "O 116 (In3Zn) 3.06 -2.20 -1.76 -1.65 1.85 0.95", "O 93 (In3) 3.22 4.23 4.59 4.20 4.87 0.56", "O 123 (In4) 3.25 1.46 1.48 1.39 1.52 0.49", "Ga 36 (4 O) 3.42 -16.0 19.4 19.4 20.0 0.64", "Zn 52 (4 O) 3.52 -21.0 -17.3 -17.3 -17.9 0.12", "In 7 (6 O) 3.60 -192 -191 -189 -199 0.95", "In 20 (6 O) 3.79 204 211 209 221 0.33", "O 111 (In3Zn) 3.89 -1.97 -2.14 -2.06 -2.21 0.70", "O 76 (In4) 3.95 4.22 3.52 3.28 3.77 0.31"]}, "run_times": ["r²SCAN ground state, with core levels and field gradients, in VASP, 2 runs (168 to 169 atoms): 710 to 914 s each on 16 vCPUs (AMD EPYC, Intel Xeon).", "LAK ground state, with core levels and field gradients, in VASP (169 atoms): 622 s on 16 vCPUs (AMD EPYC).", "HSE06 ground state, with core levels and field gradients, in VASP (169 atoms): 5,094 s on 16 vCPUs (AMD EPYC)."]}